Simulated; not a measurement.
{"formula": "Ba2MgGe2O7", "space_group": "P-42_1m", "property": "point defect", "of": {"defect": "Mg on Ba's site"}, "method": {"name": "r²SCAN supercell at one k-point, searched from several starting structures in PBEsol, corrected for its size, and set against HSE06's band edges", "program": "VASP 6.6.1, with our DFT code for the band edges and the permittivity, and pydefect 0.10.1 for the correction"}, "notes": ["Charges from +2 to −2 were calculated, in a supercell of 48 atoms whose images lie 10.1 Å apart. There, at one mean-value k-point, away from Γ, VASP relaxed 17 defect structures with PBEsol, and then, with r²SCAN, the best at each charge that the defect held. A relaxation stops, often at its first step in the second functional, once it is predicted to gain under 4 meV more in the first or 8 meV in the second, and that gain is counted. One that runs out of steps may have up to 50 meV left. The size correction (after Kumagai and Oba) uses a static permittivity of 7.7 to 8.9 by axis.", "An electron that might trap itself beside it wasn't sought. Only the nearest neighbours are listed, so longer bonds may be left out.", "The remaining notes are on the crystal's structure and ground state.", "The gap in r²SCAN is typically 20 to 30% too narrow, by our tests."], "caution": "Some of these results are doubtful; see the notes after them.", "structure": {"cell": {"a": 8.388, "c": 5.562}, "sites": [["Ba", "4e", 0.1651, 0.6651, 0.4911], ["Mg", "2a", 0, 0, 0], ["Ge", "4e", 0.3589, 0.8589, 0.0421], ["O", "2c", 0, 0.5, 0.8394], ["O", "4e", 0.3612, 0.8612, 0.7315], ["O", "8f", 0.0792, 0.1829, 0.8142]], "relaxed_in": "r²SCAN", "starting_structure": "a calculated one from the Materials Project"}, "values": {"stable_charges": null, "transition_levels": null, "formation_energy_with_fermi_level_at_valence_band_top_eV": null, "formation_energy_with_fermi_level_in_mid_gap_eV": null}, "ground_state": {"method": "r²SCAN", "program": "our DFT code", "energy_above_hull_meV_per_atom": 0, "magnetic_order": "none"}, "notes_on_the_results": {"notes": ["The band edges are HSE06's, by our DFT code, 5.5 eV apart. Aligned by the mean electrostatic potential, HSE06's valence-band top lies 0.80 eV below r²SCAN's, and its conduction-band bottom 0.33 eV above r²SCAN's, whose gap is 4.39 eV with the supercell's settings. Unless it is said below, a deep level stays put while those edges move, so its depth changes by that edge's shift.", "The defect's levels aren't settled, since at a charge of +2 the whole cell rearranged. Started from the same rearrangement, the perfect supercell gains nothing that matters in PBEsol, so the rearrangement is the defect's own, and reaches too far for this cell.", "The study goes on without counting those runs of the defect, so none of the numbers below is settled. That leaves no calculated state at a charge of +2, though one there may be stable. It may lie far lower, so any formation energy below may be far too high, and any charge beyond those that were calculated is a guess. As the Fermi level rises through the gap, the defect's charge goes from +1 to 0. (+1/0) lies 1.23 eV above the valence-band top and 4.29 eV below the conduction-band bottom: its hole traps itself on a single O (one with 1 Ba, 1 Ge and 1 Mg neighbours). That comes from the closed shell's own orbital, counted from the band edge, which avoids the self-interaction that spreads such a carrier. This level moves with that edge, so HSE06's shift is no part of its depth. This study doesn't try the perfect crystal, which may trap a hole as deeply by itself.", "At a charge of 0, it has 5 O at 2.09 to 2.61 Å, where Ba had 8 O at 2.68 to 3.01 Å (of which 3 O are now 3.48 to 4.18 Å away), and lies 1.0 Å off the site. At a charge of +1 the defect has the trapped hole. 80% of its orbital is on one O, with 9% on another O nearby. The first O's bond to Ge, of 1.75 Å, lengthens by 0.10 Å, its bond to Mg, of 1.93 Å, lengthens by 0.07 Å, and its bond to Ba, of 2.64 Å, lengthens by 0.24 Å.", "Formation energy, not settled: 1.59 eV with the Fermi level in mid-gap (0.37 eV at the valence-band top and 1.59 eV at the conduction-band bottom), under the conditions of growth that favour the defect most, with chemical potentials, counted from the elements at 0 K, of −5.10 eV for Mg and −5.83 eV for Ba, in equilibrium with solid BaGeO₃ from OQMD and solid Mg₂GeO₄ from the Materials Project. Under the conditions that favour it least, it costs 0.41 eV more.", "At a charge of +1 the defect can capture an electron from the conduction-band bottom, which frees 4.29 eV. Its luminescence isn't settled, since its levels aren't, so these numbers are only for information. The atoms then move, by 2.9 amu^½ Å in mass-weighted distance, and give 1.20 eV to phonons, so the emission peaks at 3.09 eV. Of that relaxation, 0.44 eV is the correction for the cell's size, mostly for the ions' polarisation beyond it. The motion and its forces are only those within the cell. By the forces that set off that motion, the phonons' mean energy is 59 meV, and so the Huang–Rhys factor is 20. That makes the band 0.63 eV wide at half its height in the cold, and 0.70 eV at 300 K. The two states' parabolas cross 2.0 eV up, which is the classical barrier to capture without light. Any error in HSE06's gap passes into these energies.", "At a charge of +2 at least one starting structure didn't settle, or rearranged the whole cell, and is left out.", "These further numbers aren't settled. A state at a charge of +2 isn't counted, since the whole cell rearranged. If it is counted, then by r²SCAN's own states, at +2, +1, 0, −1 and −2, without the trapped one, the uncounted state at a charge of +2 misses being stable by 0.12 eV."], "on_the_method": {"known_error": "This sort of defect wasn't checked systematically, but donors' levels deeper than 0.1 eV were 0.4 eV from measured ones on average, and anion vacancies' 0.6 eV; formation energies were 0.5 eV off for Schottky and Frenkel pairs, nearly all in halides, and a like calculation of neutral oxygen vacancies was 0.8 eV off."}}, "run_times": {"this_property": ["Our DFT code, r²SCAN single point (24 atoms, 24 k-points): 16 s on 4 vCPUs (AMD EPYC).", "Our DFT code, HSE06 single point with band energies (24 atoms, 16 k-points, bands at 1 k-point): 65 s on 16 vCPUs (AMD EPYC).", "Our DFT code, r²SCAN single point with band energies (24 atoms, 54 k-points, bands at 4 k-points): 25 s on 4 vCPUs (AMD EPYC).", "Our DFT code, r²SCAN DFPT Γ-point phonons, permittivity and Born charges with their ground state (24 atoms, 24 k-points, further k-points of its own for the field's response): 76 s on 16 vCPUs (AMD EPYC).", "pydefect, finite-size charge corrections, 27 runs: 2 to 3 s each on 4 vCPUs (AMD EPYC), summing to 60 s.", "Its runs, timed or not, include those on the perfect crystal, and any on an element, but not those behind its hull of competing phases."]}}